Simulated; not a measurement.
{"formula": "V8Al4C3N", "space_group": "P-3m1", "property": "orbital make-up of the electronic states", "method": {"name": "r²SCAN, with Löwdin's projections of the states", "program": "our DFT code", "known_error": "In our tests on 61 crystals, our DFT code and VASP agreed within 0.05 eV on a centre and 1 point on a share nine times in ten, but another choice of orbitals often changes a share by 10 to 60% of itself, and typically moves a centre by 0.1 eV, or by 0.3 for an early metal's d and 0.7 for a metal's p."}, "notes": ["Our DFT code projects the states on free atoms' orbitals, made orthogonal by Löwdin's method, and our own script averages over energy, so counts and shares are approximate.", "A shell's centre is the mean energy of the middle 80% of its filled states, over all its element's atoms, and its marks are the means around their 10% and 90% points. Its count includes its share of the bonds, so a formally empty shell has one too.", "What a shell has below the lowest energy that is counted, as in the 2s bands of N, O and F, is left out, so its count can be short.", "Energies are from the Fermi level, and states are counted down to −12 eV. A shell may have gaps between its marks, so its centre is a mean and needn't be a level. Weight in a distant band can pull a mark far out, and the centre too.", "Densities of states are of both spins, and are converged to about 5%, except beside narrow peaks and in dips. Those at the Fermi level are averaged over about 0.1 eV, so beside a steep edge they take in its tail.", "The rest of the states lies in shells that aren't named, such as most elements' outer s, or in no orbital, as between the atoms. Most metals' empty p shells aren't projected on, so their neighbours' counts and shares take in part of that weight."], "values": {"filled_shells": {"V 3d": {"electrons_per_atom": 3.9, "centre_eV": -2.59, "lower_mark_eV": -6.1, "upper_mark_eV": -0.5}, "Al 3p": {"electrons_per_atom": 2.3, "centre_eV": -3.52, "lower_mark_eV": -7.4, "upper_mark_eV": -1.5}, "C 2p": {"electrons_per_atom": 3.2, "centre_eV": -4.66, "lower_mark_eV": -6.3, "upper_mark_eV": -3.2}, "N 2p": {"electrons_per_atom": 4.1, "centre_eV": -6.62, "lower_mark_eV": -8.0, "upper_mark_eV": -5.3}}, "states_at_the_fermi_level_per_eV_per_atom": 0.58, "mean_states_per_eV_per_atom_in_ranges_from_the_fermi_level": {"−1.5 to 0 eV": 0.45, "−0.3 to 0 eV": 0.5, "0 to 0.3 eV": 0.59, "0 to 1.5 eV": 0.8}, "shares_at_the_fermi_level_percent": {"V 3d": 92, "Al 3p": 4, "C 2p": 1, "N 2p": 1, "the rest": 3}, "states_at_the_fermi_level_per_eV_per_atom_of_its_element": {"V 3d": 1.06, "Al 3p": 0.089, "C 2p": 0.043, "N 2p": 0.059}}, "structure": {"cell": {"a": 2.876, "c": 26.221}, "sites": [["V", "2d", "1/3", "2/3", 0.043], ["V", "2d", "1/3", "2/3", 0.2076], ["V", "2d", "1/3", "2/3", 0.5422], ["V", "2d", "1/3", "2/3", 0.7064], ["Al", "2d", "1/3", "2/3", 0.3759], ["Al", "2d", "1/3", "2/3", 0.8747], ["C", "1a", 0, 0, 0], ["C", "2c", 0, 0, 0.2506], ["N", "1b", 0, 0, 0.5]], "relaxed_in": "r²SCAN", "starting_structure": "a calculated one, made by putting other elements into a structure from the Materials Project or the Crystallography Open Database and relaxing it with the learned potential PET-OMat"}, "ground_state": {"method": "r²SCAN", "program": "our DFT code", "energy_above_hull_meV_per_atom": 10, "magnetic_order": "none"}, "notes_on_the_results": {"notes": ["Within 1.5 eV of the Fermi level the density of states, per eV and atom and averaged over about 0.1 eV, is highest (1.21) at the upper end of that range. Within 1.5 eV of the Fermi level it is lowest (0.41) at −0.30 eV."]}, "run_times": {"this_property": ["Our DFT code, r²SCAN single point with density of states (16 atoms, 588 k-points, 2,028-point k-mesh for the density of states): 22 s on 16 vCPUs (AMD EPYC)."]}}